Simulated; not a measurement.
{"formula": "VFeRu", "space_group": "P-3m1", "property": "Bader charges", "method": {"name": "r²SCAN, with Bader's analysis of the density", "program": "our DFT code", "known_error": "In our tests on over 100 crystals, our DFT code's and VASP's mean charges of an element differed by 0.01 e in the median, and by about 0.3 e at most, in perchlorates, where our DFT code's match a calculation with all the electrons."}, "notes": ["Sites are numbered by element in the order of the structure's list, and are given only where an element's atoms differ by 0.05 e or more.", "A Bader charge is not an oxidation state: in a salt it's usually smaller, and in an alloy it also counts how the atoms share the space.", "Our own script averages the atoms' charges, and gives any maximum of the density on a bond between two like atoms of a non-metal or metalloid to those atoms.", "Electrons between the atoms, as in an electride, count as an atom's unless the density has a maximum there.", "The remaining notes are on the crystal's structure and ground state.", "r²SCAN puts the magnetic metals Cr, Fe and Co too low in energy beside many of their compounds, so one that has been made can seem unstable, most of all where that element is among its competing phases.", "r²SCAN can give a metal moments that are too large, or that the real one lacks, and can choose the wrong order."], "structure": {"cell": {"a": 4.21, "c": 5.065}, "sites": [["V", "2d", "1/3", "2/3", 0.171], ["Fe", "1a", 0, 0, 0], ["Fe", "1b", 0, 0, 0.5], ["Ru", "2d", "1/3", "2/3", 0.679]], "relaxed_in": "r²SCAN", "starting_structure": "a calculated one from the Alexandria database"}, "values": {"mean_charges_e": {"V": 1.05, "Fe": 0.07, "Ru": -1.12}, "charges_of_unlike_sites_e": {"Fe1": -0.17, "Fe2": 0.32}, "mean_basin_volumes_Å3": {"V": 9.5, "Fe": 11.7, "Ru": 17.6}}, "ground_state": {"method": "r²SCAN", "program": "our DFT code", "energy_above_hull_meV_per_atom": 30, "magnetic_order": "ferrimagnetic"}, "run_times": {"this_property": ["Our DFT code, r²SCAN single point with Bader charges (6 atoms, 1,152 k-points, spin-polarised): 68 s on 4 vCPUs (AMD EPYC)."]}}